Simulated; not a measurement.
{"formula": "Zr2Al3C4", "space_group": "P6_3/mmc", "property": "shifts of the vibrations at Γ with pressure", "method": {"name": "harmonic modes at Γ, from force constants by perturbation theory in r²SCAN, in cells with 2% less and more volume, with the shape and atoms relaxed", "program": "The DFT code, with our own scripts for the modes and their slopes", "known_error": "In our only test on a metal, Sb, the slope was nearly twice the measured one, while in 14 insulators without moments, half of 62 measured slopes, all under 10 cm⁻¹ per GPa, were met within 0.4."}, "notes": ["A Grüneisen parameter is −d ln ν/d ln V, and a slope is that times the frequency over the bulk modulus, both at zero pressure and 0 K.", "In our tests, two codes' Grüneisen parameters differed by up to 0.15 for lines above 170 cm⁻¹, and mostly by up to 0.4 for those from 90 to 150, and none under 90 was compared. For a line near 90 cm⁻¹ that pressure softens fast, they were −5.9 and −4.4.", "In our tests on 20 non-magnetic metals in r²SCAN, 1.5 times the k-points along each axis changed the highest line's Grüneisen parameter by 3% or less in 18, and by 10 and 14% in the other two.", "The k-points can move a metal's low modes far: in our tests a denser mesh raised one by half in one metal, and made a large imaginary one real in another.", "Wavevectors q are in the reciprocal axes of the conventional cell."], "caution": "Some of these results are doubtful; see the notes after them.", "values": {"highest_mode_slope_cm-1_per_GPa": 4.7, "highest_mode_gruneisen_parameter": 1.18, "least_gruneisen_parameter_of_modes_from_50_cm-1": 1.09, "modes": [{"frequency_cm-1": 74, "symmetry": "E2u", "allowed_in": "neither Raman nor infrared", "gruneisen_parameter": 1.2, "slope_cm-1_per_GPa": 0.4, "kinetic_energy_and_motion": "Zr 84%"}, {"frequency_cm-1": 107, "symmetry": "B2u", "allowed_in": "neither Raman nor infrared", "gruneisen_parameter": 2.0, "slope_cm-1_per_GPa": 1.1, "kinetic_energy_and_motion": "Zr 84%"}, {"frequency_cm-1": 108, "symmetry": "E2g", "allowed_in": "Raman", "gruneisen_parameter": 1.4, "slope_cm-1_per_GPa": 0.8, "kinetic_energy_and_motion": "Al 54%, Zr 25%, C 21%"}, {"frequency_cm-1": 118, "symmetry": "B1g", "allowed_in": "neither Raman nor infrared", "gruneisen_parameter": 1.6, "slope_cm-1_per_GPa": 1.0, "kinetic_energy_and_motion": "Al 85%"}, {"frequency_cm-1": 153, "symmetry": "E1g", "allowed_in": "Raman", "gruneisen_parameter": 1.4, "slope_cm-1_per_GPa": 1.1, "kinetic_energy_and_motion": "Zr 86%"}, {"frequency_cm-1": 154, "symmetry": "A2u", "allowed_in": "infrared", "gruneisen_parameter": 1.8, "slope_cm-1_per_GPa": 1.4, "kinetic_energy_and_motion": "Al 82%"}, {"frequency_cm-1": 164, "symmetry": "E1u", "allowed_in": "infrared", "gruneisen_parameter": 1.7, "slope_cm-1_per_GPa": 1.4, "kinetic_energy_and_motion": "Al 49%, Zr 32%, C 18%"}, {"frequency_cm-1": 180, "symmetry": "E2g", "allowed_in": "Raman", "gruneisen_parameter": 1.78, "slope_cm-1_per_GPa": 1.6, "kinetic_energy_and_motion": "Zr 72%, Al 21%"}, {"frequency_cm-1": 236, "symmetry": "B1g", "allowed_in": "neither Raman nor infrared", "gruneisen_parameter": 1.26, "slope_cm-1_per_GPa": 1.5, "kinetic_energy_and_motion": "Al 42%, C 31%, Zr 28%"}, {"frequency_cm-1": 248, "symmetry": "E1g", "allowed_in": "Raman", "gruneisen_parameter": 1.38, "slope_cm-1_per_GPa": 1.7, "kinetic_energy_and_motion": "Al 67%, C 19%"}, {"frequency_cm-1": 252, "symmetry": "E2u", "allowed_in": "neither Raman nor infrared", "gruneisen_parameter": 1.33, "slope_cm-1_per_GPa": 1.7, "kinetic_energy_and_motion": "Al 71%, C 19%"}, {"frequency_cm-1": 256, "symmetry": "A1g", "allowed_in": "Raman", "gruneisen_parameter": 1.33, "slope_cm-1_per_GPa": 1.7, "kinetic_energy_and_motion": "Zr 77%"}, {"frequency_cm-1": 284, "symmetry": "E2g", "allowed_in": "Raman", "gruneisen_parameter": 1.11, "slope_cm-1_per_GPa": 1.6, "kinetic_energy_and_motion": "Al 74%, C 23%"}, {"frequency_cm-1": 286, "symmetry": "E1u", "allowed_in": "infrared", "gruneisen_parameter": 1.11, "slope_cm-1_per_GPa": 1.6, "kinetic_energy_and_motion": "Al 75%, C 22%"}, {"frequency_cm-1": 299, "symmetry": "A2u", "allowed_in": "infrared", "gruneisen_parameter": 1.66, "slope_cm-1_per_GPa": 2.5, "kinetic_energy_and_motion": "C 37%, Al 33%, Zr 30%"}, {"frequency_cm-1": 327, "symmetry": "B1g", "allowed_in": "neither Raman nor infrared", "gruneisen_parameter": 1.58, "slope_cm-1_per_GPa": 2.6, "kinetic_energy_and_motion": "Zr 61%, C 23%, Al 16%"}, {"frequency_cm-1": 400, "symmetry": "B2u", "allowed_in": "neither Raman nor infrared", "gruneisen_parameter": 1.8, "slope_cm-1_per_GPa": 3.6, "kinetic_energy_and_motion": "Al 62%, C 26%"}, {"frequency_cm-1": 418, "symmetry": "A1g", "allowed_in": "Raman", "gruneisen_parameter": 1.69, "slope_cm-1_per_GPa": 3.5, "kinetic_energy_and_motion": "Al 56%, Zr 23%, C 21%"}, {"frequency_cm-1": 507, "symmetry": "A2u", "allowed_in": "infrared", "gruneisen_parameter": 1.38, "slope_cm-1_per_GPa": 3.5, "kinetic_energy_and_motion": "C 54%, Al 45%"}, {"frequency_cm-1": 521, "symmetry": "B1g", "allowed_in": "neither Raman nor infrared", "gruneisen_parameter": 1.31, "slope_cm-1_per_GPa": 3.4, "kinetic_energy_and_motion": "C 52%, Al 48%"}, {"frequency_cm-1": 536, "symmetry": "E2u", "allowed_in": "neither Raman nor infrared", "gruneisen_parameter": 1.4, "slope_cm-1_per_GPa": 3.8, "kinetic_energy_and_motion": "C 93%"}, {"frequency_cm-1": 536, "symmetry": "E1u", "allowed_in": "infrared", "gruneisen_parameter": 1.4, "slope_cm-1_per_GPa": 3.8, "kinetic_energy_and_motion": "C 93%"}, {"frequency_cm-1": 560, "symmetry": "B2u", "allowed_in": "neither Raman nor infrared", "gruneisen_parameter": 1.16, "slope_cm-1_per_GPa": 3.3, "kinetic_energy_and_motion": "C 93%"}, {"frequency_cm-1": 574, "symmetry": "A2u", "allowed_in": "infrared", "gruneisen_parameter": 1.16, "slope_cm-1_per_GPa": 3.3, "kinetic_energy_and_motion": "C 93%"}, {"frequency_cm-1": 586, "symmetry": "E1g", "allowed_in": "Raman", "gruneisen_parameter": 1.69, "slope_cm-1_per_GPa": 5.0, "kinetic_energy_and_motion": "C 77%, Al 23%; stretches Al–C"}, {"frequency_cm-1": 587, "symmetry": "E2g", "allowed_in": "Raman", "gruneisen_parameter": 1.69, "slope_cm-1_per_GPa": 5.0, "kinetic_energy_and_motion": "C 77%, Al 23%; stretches Al–C"}, {"frequency_cm-1": 593, "symmetry": "E2u", "allowed_in": "neither Raman nor infrared", "gruneisen_parameter": 1.66, "slope_cm-1_per_GPa": 4.9, "kinetic_energy_and_motion": "C 79%, Al 21%; stretches Al–C"}, {"frequency_cm-1": 594, "symmetry": "E1u", "allowed_in": "infrared", "gruneisen_parameter": 1.66, "slope_cm-1_per_GPa": 4.9, "kinetic_energy_and_motion": "C 79%, Al 21%; stretches Al–C"}, {"frequency_cm-1": 631, "symmetry": "A1g", "allowed_in": "Raman", "gruneisen_parameter": 1.09, "slope_cm-1_per_GPa": 3.5, "kinetic_energy_and_motion": "C 70%, Al 30%"}, {"frequency_cm-1": 632, "symmetry": "B2u", "allowed_in": "neither Raman nor infrared", "gruneisen_parameter": 1.1, "slope_cm-1_per_GPa": 3.5, "kinetic_energy_and_motion": "C 71%, Al 29%"}, {"frequency_cm-1": 771, "symmetry": "A2u", "allowed_in": "infrared", "gruneisen_parameter": 1.84, "slope_cm-1_per_GPa": 7.1, "kinetic_energy_and_motion": "C 91%; stretches Al–C"}, {"frequency_cm-1": 774, "symmetry": "B1g", "allowed_in": "neither Raman nor infrared", "gruneisen_parameter": 1.83, "slope_cm-1_per_GPa": 7.1, "kinetic_energy_and_motion": "C 90%; stretches Al–C"}, {"frequency_cm-1": 790, "symmetry": "E2g", "allowed_in": "Raman", "gruneisen_parameter": 1.18, "slope_cm-1_per_GPa": 4.7, "kinetic_energy_and_motion": "C 72%, Al 28%; stretches Al–C"}, {"frequency_cm-1": 790, "symmetry": "E1u", "allowed_in": "infrared", "gruneisen_parameter": 1.18, "slope_cm-1_per_GPa": 4.7, "kinetic_energy_and_motion": "C 72%, Al 28%; stretches Al–C"}], "bulk_modulus_GPa": 200, "percent_change_of_axes_for_1_percent_of_volume": {"a": 0.31, "c": 0.39}}, "measured": ["Measured on Zr2Al3C4 (P63mc): bulk modulus 195 GPa (ceramic)."], "structure": {"cell": {"a": 3.349, "c": 22.228}, "sites": [["Zr", "4f", "1/3", "2/3", 0.5587], ["Al", "2c", "1/3", "2/3", 0.25], ["Al", "4e", 0, 0, 0.1597], ["C", "2a", 0, 0, 0], ["C", "2b", 0, 0, 0.25], ["C", "4f", "1/3", "2/3", 0.1289]], "relaxed_in": "r²SCAN", "starting_structure": "a calculated one from the Materials Project"}, "ground_state": {"method": "r²SCAN", "program": "dft", "energy_above_hull_meV_per_atom": 0, "magnetic_order": "none"}, "notes_on_the_results": {"notes": ["If it's really a metal, free electrons largely hide the infrared lines.", "Its harmonic spectrum, by frozen waves, has a mode of 63i cm⁻¹ at q = (1/4, 1/4, 0), so the crystal may distort at 0 K, and all of this is for the undistorted structure."]}, "run_times": {"this_property": ["r²SCAN relaxation in a fixed cell, 5 runs (18 atoms, 675 k-points): from 9 s (3 steps) to 10 s (2 steps) on 16 vCPUs, summing to 47 s.", "r²SCAN DFPT Γ-point phonons with their ground state, 3 runs (18 atoms, 675 k-points): 13 to 26 min each on 16 vCPUs, summing to 53 min.", "Together these used 14 vCPU-hours."]}}